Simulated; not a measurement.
{"formula": "NaCaUBr6", "space_group": "P-31c", "property": "refractive index and optical absorption", "method": {"name": "r²SCAN+U by independent particles, moved to HSE06's gap, without excitons, local fields, phonons or spin–orbit coupling", "program": "dft", "known_error": "We have no test on magnets, and in our tests on 54 other crystals with direct gaps over 1.2 eV, it missed the refractive index measured below the gap by 3% on average."}, "notes": ["In a magnet one shift for all transitions is crude, and those within an ion's own shell, which colour many such crystals, are missing. With uranium, spin–orbit coupling could lower the edge by anything from almost nothing to about 1.2 eV, and no value from this spectrum is corrected for that. If p, d or f levels of uranium form a band edge, spin–orbit coupling mixes them, which can brighten a weak or forbidden transition, though not one that parity forbids. r²SCAN+U misplaces the f levels of uranium, so the transitions from or to them are unreliable.", "Spin–orbit coupling, which is left out, splits a partly filled f shell, and may change the gap and this spectrum markedly.", "The onsets share the error of HSE06's gap. We have no test on such magnets, and in our tests on four magnetic dioxides of actinides HSE06 missed the measured gap by 0.3 eV on average.", "The remaining notes are on the crystal's structure and ground state.", "The ground state's moments on uranium are the spins alone, without the orbital moments that spin–orbit coupling brings. The real moments on uranium, and their order, may be quite different, or they may vanish.", "In our tests on UO₂, CeO₂ and CeF₃, the gap in r²SCAN+U was about 1 to 3 eV too narrow (against the measured gaps in Chen and Kaltsoyannis, J. Phys. Chem. C 126, 11426, 2022; Lukens et al., Chemical Science, 2023; and Itoh et al., Journal of Luminescence, 2009).", "With spin–orbit coupling a gap in r²SCAN+U is usually too narrow, so it needn't be nearer the real one than the gap without.", "r²SCAN+U can choose the wrong magnetic order, or give one to a crystal that really has none."], "caution": "The crystal's structure or ground state is in some doubt; see the notes after the results.", "values": {"refractive_index_at_long_wavelengths": 1.79, "electronic_permittivity": 3.22, "refractive_index_at_589_nm": 1.84, "refractive_index_at_589_nm_by_polarisation": {"across c": 1.85, "along c": 1.82}, "birefringence_at_long_wavelengths": 0.028, "birefringence_at_589_nm": 0.033, "abbe_number": 18, "onset_of_direct_absorption_at_1_per_μm_eV": 3.11, "onset_above_band_gap_eV": 0.01, "onset_of_direct_absorption_at_10_per_μm_eV": 3.5, "direct_absorption_at_589_nm_per_μm": 0, "efficiency_of_an_ideal_solar_cell_0.5_μm_thick_by_direct_absorption_percent": 3.1}, "structure": {"cell": {"a": 7.392, "c": 13.092}, "sites": [["Na", "2b", 0, 0, 0], ["Ca", "2c", "1/3", "2/3", 0.25], ["U", "2d", "2/3", "1/3", 0.25], ["Br", "12i", 0.0032, 0.3473, 0.1261]], "relaxed_in": "r²SCAN+U (U = 1 eV on uranium)", "starting_structure": "a calculated one from the Alexandria database"}, "ground_state": {"method": "r²SCAN+U", "program": "dft", "energy_above_hull_meV_per_atom": 22, "magnetic_order": "ferromagnetic", "kind_of_order_is_decided_in_this_method": false}, "notes_on_the_results": {"notes": ["Every transition is moved up by 0.65 eV, which makes the least direct gap 3.10 eV, as in HSE06. That is also its band gap, to within 0.02 eV.", "The transition across r²SCAN+U's least direct gap, at M, is weak: its Kane energy 2|p|²/m is 0.22 eV, as a mean over polarisations (0.28 across c and 0.11 along c). That is summed over the 6 transitions within about 0.03 eV of the lowest. The first transition at that point whose mean Kane energy is 1 eV or more lies 2.95 eV higher.", "The polarisations' onsets lie close together: their spread, from where one reaches 1 per μm to where all do, is 0.02 eV.", "Up to 10 eV, the mean ε₂, smoothed by 0.1 eV, has peaks of 1.2 at 3.6 eV, 3.9 at 6.7 eV and 5.0 at 8.8 eV.", "Sunlight (AM1.5G) offers 1.4 mA/cm² above the band gap of 3.09 eV, of which a film 500 nm thick on a mirror, with no reflection at its front, absorbs 1.2. With only the radiative loss of a perfect absorber with that gap, a film's efficiency would be 3.1%.", "The remaining notes are on the crystal's structure and ground state.", "The magnetic order is undecided, since the lowest states are too close to rank with confidence. The spins lie 7.4 Å or more apart and hardly couple, so they would be paramagnetic at all but the lowest temperatures."]}, "run_times": {"this_property": ["HSE06 single point with band energies (18 atoms, 18 k-points, bands at 5 k-points, spin-polarised): 7.7 min on 16 vCPUs (Intel Xeon).", "HSE06 single point with band energies (18 atoms, 18 k-points, bands at 5 k-points, spin-polarised): 4.4 min on 32 vCPUs (Intel Xeon).", "PBEsol+U single point, 4 runs (18 atoms, 2×2×2 k-mesh, spin-polarised): 18 s to 5.3 min each on 4 vCPUs (Intel Xeon), summing to 11 min.", "PBEsol+U search for the lowest filling of the orbitals (18 atoms, 2×2×2 k-mesh, spin-polarised, light settings): 8.1 min on 4 vCPUs (Intel Xeon).", "r²SCAN+U single point with independent-particle optics, 2 runs (18 atoms, 75 k-points, spin-polarised): 20 s (1 k-point for the optics, 71 empty bands) and 15 min (140 empty bands, k·p interpolation between the k-points) on 16 vCPUs.", "Together these used 9.6 vCPU-hours."]}}